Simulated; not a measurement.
{"formula": "PbO", "space_group": "P2_12_12_1", "property": "Bader charges", "method": {"name": "r²SCAN, with Bader's analysis of the density", "program": "our DFT code", "known_error": "In our tests on over 100 crystals, our DFT code's and VASP's mean charges of an element differed by 0.01 e in the median, and by about 0.3 e at most, in perchlorates, where our DFT code's match a calculation with all the electrons."}, "notes": ["A Bader charge is not an oxidation state: in a salt it's usually smaller, and in an alloy it also counts how the atoms share the space.", "Our own script averages the atoms' charges, and gives any maximum of the density on a bond between two like atoms of a non-metal or metalloid to those atoms.", "The values leave out spin–orbit coupling.", "The remaining notes are on the crystal's structure and ground state.", "The gap in r²SCAN is typically 20 to 30% too narrow, by our tests.", "With spin–orbit coupling a gap in r²SCAN is usually too narrow, so it needn't be nearer the real one than the gap without."], "caution": "The crystal's structure or ground state is in some doubt; see the notes after the results.", "structure": {"cell": {"a": 5.273, "b": 5.539, "c": 10.848}, "sites": [["Pb", "4a", 0.24, 0.0077, 0.0012], ["Pb", "4a", 0.2471, 0.4472, 0.7498], ["O", "4a", 0.1405, 0.9457, 0.2999], ["O", "4a", 0.1473, 0.3674, 0.551]], "relaxed_in": "r²SCAN", "starting_structure": "a calculated one from the Alexandria database"}, "values": {"mean_charges_e": {"Pb": 1.24, "O": -1.24}, "mean_basin_volumes_Å3": {"Pb": 24.4, "O": 15.2}}, "ground_state": {"method": "r²SCAN", "program": "our DFT code", "energy_above_hull_meV_per_atom": 75, "magnetic_order": "none"}, "notes_on_the_results": {"notes": ["The remaining notes are on the crystal's structure and ground state.", "The crystal lies 75 meV per atom above another structure of this formula, a measured one (COD 9012701) in space group P4/nmm."]}, "run_times": {"this_property": ["Our DFT code, r²SCAN single point with Bader charges (16 atoms, 144 k-points): 99 s on 4 vCPUs (Intel Xeon)."]}}